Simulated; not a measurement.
{"formula": "Cu3PSe4", "space_group": "Pmn2_1", "property": "point defect", "of": {"defect": "interstitial Li"}, "method": {"name": "r²SCAN supercell at one k-point, searched from several starting structures in PBEsol, corrected for its size, and set against HSE06's band edges", "program": "VASP 6.6.1, with our DFT code for the band edges and the permittivity, and pydefect 0.10.1 for the correction", "known_error": "This sort of defect wasn't checked systematically, but donors' levels deeper than 0.1 eV were 0.4 eV from measured ones on average, and anion vacancies' 0.6 eV; formation energies were 0.5 eV off for Schottky and Frenkel pairs, nearly all in halides, and a like calculation of neutral oxygen vacancies was 0.8 eV off."}, "notes": ["A charge more negative than 0 would be unusual for this defect, and isn't counted. Its last electrons may be trapped on the host's atoms beside it. Whether a charge more negative than +1 is stable isn't known, since that turns on an energy that this method can't give.", "Only its likeliest places were calculated, so a lower one may have been missed. Only the nearest neighbours are listed, so longer bonds may be left out.", "The remaining notes are on the crystal's structure and ground state.", "r²SCAN puts Cu's and Ag's filled d levels too high, so such a compound's gap is typically 0.6 to 1.1 eV too narrow, and can close."], "caution": "Some of these results are doubtful; see the notes after them.", "values": {"host_band_gap_eV": 1.06, "stable_charges": [1], "further_charges_may_be_stable": true, "transition_levels": [], "formation_energy_with_fermi_level_at_valence_band_top_eV": {"+1": 0.59}, "formation_energy_with_fermi_level_in_mid_gap_eV": 1.12, "growth_for_these_energies": {"favours_the_defect": "most", "chemical_potentials_from_elements_at_0_K_eV": {"Li": -2.11}, "in_equilibrium_with": ["solid CuSe from our own calculations", "solid CuP₂ from the Materials Project", "solid Li₄P₂Se₆ (structure by analogy)"]}}, "structure": {"cell": {"a": 7.675, "b": 6.668, "c": 6.377}, "sites": [["Cu", "2a", 0, 0.1539, 0], ["Cu", "4b", 0.2465, 0.3242, 0.4897], ["P", "2a", 0, 0.8275, 0.4989], ["Se", "2a", 0, 0.1453, 0.623], ["Se", "2a", 0, 0.8214, 0.1423], ["Se", "4b", 0.2427, 0.6639, 0.6168]], "relaxed_in": "r²SCAN", "starting_structure": "a measured one from the Crystallography Open Database"}, "ground_state": {"method": "r²SCAN", "program": "our DFT code", "energy_above_hull_meV_per_atom": 0, "magnetic_order": "none"}, "notes_on_the_results": {"notes": ["Charges from +1 to −1 were calculated, in a supercell of 64 atoms whose images lie 12.0 Å apart. There, at one mean-value k-point, away from Γ, VASP relaxed six defect structures with PBEsol, and then, with r²SCAN, the best at each charge that the defect held. A relaxation stops, often at its first step in the second functional, once it is predicted to gain under 4 meV more in the first or 8 meV in the second, and that gain is counted. One that runs out of steps may have up to 50 meV left. The size correction (after Kumagai and Oba) uses a static permittivity of 12.3 to 13.1 by axis, from our DFT code's perturbation theory with r²SCAN. That functional gives this crystal a direct gap of only 0.34 eV, so the permittivity is a rough one, from a coarse k-mesh that avoids the points of high symmetry.", "Aligned by the mean electrostatic potential, HSE06's valence-band top lies 0.53 eV below r²SCAN's, and its conduction-band bottom 0.20 eV above r²SCAN's, whose gap is 0.34 eV with the supercell's settings. Unless it is said below, a deep level stays put while those edges move, so its depth changes by that edge's shift.", "At a charge of +1, it has 5 Cu at 2.56 to 3.12 Å and 6 Se at 2.63 to 2.89 Å. At a charge of −1, it has 3 Se at 2.48 to 2.57 Å, 4 Cu at 2.60 to 2.86 Å and 2 P at 2.75 to 3.01 Å.", "From its element at 0 K, whatever else that would form, it costs 2.11 eV less.", "These numbers aren't settled, and are only for information. With the Fermi level at the valence-band top, the formation energy came out at 2.38 eV at a charge of −1. Counted from the valence-band top, the runs put the level (+1/−1) at 0.90 eV."]}, "run_times": {"this_property": ["Our DFT code, r²SCAN single point (16 atoms, 36 k-points): 10 s on 4 vCPUs (AMD EPYC).", "Our DFT code, HSE06 single point with band energies (16 atoms, 54 k-points, bands at 3 k-points): 4.8 min on 16 vCPUs (AMD EPYC).", "Our DFT code, r²SCAN single point with band energies (16 atoms, 64 k-points, bands at 4 k-points): 28 s on 4 vCPUs (AMD EPYC).", "Our DFT code, r²SCAN DFPT permittivity and Born charges with their ground state (16 atoms, 36 k-points): 5.7 min on 16 vCPUs (AMD EPYC).", "Our DFT code, r²SCAN DFPT Γ-point phonons with their ground state (16 atoms, 36 k-points): 51 min on 16 vCPUs (AMD EPYC).", "pydefect, finite-size charge corrections, 6 runs: 2 to 3 s each on 4 vCPUs (AMD EPYC), summing to 13 s.", "Its runs, timed or not, include those on the perfect crystal, and any on an element, but not those behind its hull of competing phases."]}}